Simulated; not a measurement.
{"material": "R-3c GaF₃(10-14) on R-3 BaSnF₆(01-12)", "family": "junctions of semiconductors and insulators", "design": {"substrate": "BaSnF6", "film": "GaF3", "fit": 1}, "method": "One abrupt interface between two stoichiometric slabs in vacuum, at 0 K, with the film strained to the substrate. Indices are on the axes of each space group's standard setting. Each crystal was relaxed beforehand in r²SCAN+rVV10 in VASP. The learned potential PET-MAD ranked its faces and endings, and with D3 chose the arrangement, and but for magnetic metals and some other magnets set the film's thinning and inner displacements and each slab's far face, which DFT holds as they are. r²SCAN+rVV10 in our DFT code (PAW, 480 eV, dipole correction) relaxed up to 6 Å on each side of the interface, and the same atoms of each slab alone, for up to three pairs of endings. The values are those of the pair with the highest work of separation less the cost of its two cuts, which is the potential's less what the bare slabs gain in DFT. Band edges are those of the unstrained bulk crystals in HSE06, plus any spin–orbit shift from r²SCAN in VASP, lined up by the atoms' potentials in each slab's middle, and followed to the interface along any field there.", "check_against_measurements": {"summary": "The valence offsets were compared with published measurements on 103 pairs, whatever face was measured, and the conduction offsets on 40, many of them derived from measured gaps. They were 0.91 and 0.93 eV off (root mean square). Half of the valence offsets were within 0.38 eV, but 19 missed by over 1 eV, and the worst by 3.9 eV. Sorted afterwards, those with a face that is said to be made neutral by a partly filled plane, or with a warning of a field, did no better than predicting no change, and those with a gap of over 6 eV were about 1.2 eV off. The work and the dipole are unchecked. About a fifth of the library was added after this comparison: most of its magnets, ordered alloys and semimetals, every crystal of over 24 atoms, and those with Pr, Nd or a noble gas.", "properties": {"valence offset": {"bar": "missed, with a mean error in a change of 0.92 eV, against a bar of 0.35 and 1.76 for predicting no change", "least_change_taken_as_resolved": "0.95 eV"}, "conduction offset": {"bar": "missed, with a mean error in a change of 0.70 eV, against a bar of 0.35 and 1.42 for predicting no change", "least_change_taken_as_resolved": "0.95 eV"}}}, "known_limit": "Our DFT code often warns that a k-mesh, which is shifted off Γ, lacks the crystal's symmetry. For 107 bulk crystals with that warning, the HSE06 gaps were within 0.1 eV of VASP's. Its effect on the slabs is untested.", "warnings": ["Nothing tests how far the two crystals would react in time, or whether this interface could be grown. Other faces, endings or oxygen contents can give very different values."], "caution": "Some of these results are doubtful; see the notes after them.", "substrate": {"formula": "BaSnF6", "space_group": "R-3", "lattice_lengths_A": [7.32, 7.32, 7.318], "face": "(01-12)", "cells_in_the_ending": 1, "outer_planes_before_relaxing": "F, F at 0.9 Å, F at 1.3 Å, BaSn at 1.8 Å", "on_the_relaxed_bare_face": "each element's outermost atom lies at a depth of 0.0 Å for F, 1.6 Å for Sn and 1.9 Å for Ba", "hse06_gap_eV": 7.75, "r2scan_rvv10_gap_without_spin_orbit_coupling_eV": 6.27, "spin_orbit_coupling_included": true, "bare_ionisation_energy_eV": 11.05, "bare_electron_affinity_eV": 3.3}, "film": {"formula": "GaF3", "space_group": "R-3c", "lattice_lengths_A": [4.829, 4.829, 13.186], "face": "(10-14)", "cells_in_the_ending": 1, "outer_planes_before_relaxing": "F₂, Ga₂F₂ at 0.9 Å, F₂ at 1.9 Å, F₂ at 2.6 Å", "on_the_relaxed_bare_face": "each element's outermost atom lies at a depth of 0.0 Å for F and 1.6 Å for Ga", "note": "The lattice lengths are the unstrained crystal's, and the bare levels the strained film's.", "hse06_gap_eV": 7.76, "r2scan_rvv10_gap_without_spin_orbit_coupling_eV": 6.19, "spin_orbit_coupling_included": true, "bare_ionisation_energy_eV": 13.66, "bare_electron_affinity_eV": 5.9}, "fit": "1 cell of GaF₃(10-14) on 1 of BaSnF₆(01-12), with [1-210] along [01-1-1], in 35.7 Å² and 104 atoms; the film is strained by +3.1% and +1.1% in the plane and −0.4% along its normal", "values": {"valence_offset_eV": -0.48, "conduction_offset_eV": -0.47, "work_of_separation_J_per_m2": 1.13, "shortest_distance_across_A": 1.89, "interface_dipole_eV": 2.13, "alignment": "staggered (type II), with the lower conduction edge in GaF₃ and the higher valence edge in BaSnF₆"}, "standard_errors": {}, "definitions": {"valence_offset_eV": "The film's valence edge less the substrate's.", "conduction_offset_eV": "The film's conduction edge less the substrate's.", "work_of_separation_J_per_m2": "The energy to part the interface into two relaxed slabs, with the film still strained.", "shortest_distance_across_A": "The shortest distance between an atom of the substrate and one of the film.", "interface_dipole_eV": "How far joining raises the film's levels against the substrate's, from where a common vacuum level puts them."}, "search": ["the learned potential PET-MAD, with D3's dispersion, relaxed 32 placings, and has a work of separation of 1.10 J/m² for this one", "BaSnF₆ ends, before relaxing and in one cell of its face, in F, F at 0.9 Å, F at 1.3 Å, BaSn at 1.8 Å", "GaF₃ ends, before relaxing and in one cell of its face, in F₂, Ga₂F₂ at 0.9 Å, F₂ at 1.9 Å, F₂ at 2.6 Å"], "other_endings": [], "bonding": "shortest distance across 1.89 Å (Ga–F, the film's atom first); contacts within 1.17 times their covalent radii and 0.7 Å of both atoms' shortest: Ga–F 5.6 per nm² at 1.89–1.96 Å, F–Sn 2.8 per nm² at 2.10 Å, F–Ba 2.8 per nm² at 2.50 Å", "structure": {"cell_A": [[4.88, 0.0, 0.0], [0.0, 7.32, 0.0], [0.0, 0.0, 51.2]], "symbols": "F F F Ba Sn F F F F F F Ba Sn F F F F F F Ba Sn F F F F F F Ba Sn F F F F F F Ba Sn F F F F F F Ba Sn F F F F F Ga Ga F F F F F F Ga Ga F F F F F F Ga Ga F F F F F F Ga Ga F F F F F F Ga Ga F F F F F F Ga Ga F F F F F F Ga Ga F F F F", "substrate_atoms": 48, "positions_from_the_learned_potential_A": [[3.31, 6.94, 6.78], [0.23, 1.64, 7.78], [0.68, 5.9, 8.05], [1.84, 3.64, 8.73], [4.23, 7.31, 8.43], [2.71, 1.14, 9.1], [3.2, 5.86, 9.41], [4.19, 3.31, 9.98], [0.08, 0.35, 10.26], [0.94, 5.15, 10.95], [1.54, 2.56, 11.28], [2.45, 7.31, 11.7], [4.86, 3.66, 11.82], [3.28, 4.74, 12.3], [3.93, 2.16, 12.67], [4.81, 6.9, 13.15], [0.68, 4.08, 13.61], [1.56, 1.5, 14.1], [2.18, 6.23, 14.45], [3.05, 3.66, 14.97], [0.61, 0.0, 14.97], [3.91, 1.09, 15.48], [4.54, 5.82, 15.84], [0.54, 3.24, 16.32], [1.29, 0.42, 16.78], [2.17, 5.16, 17.26], [2.79, 2.57, 17.62], [3.66, 0.0, 18.14], [1.22, 3.66, 18.14], [4.52, 4.75, 18.65], [0.27, 2.16, 19.01], [1.15, 6.9, 19.49], [1.9, 4.08, 19.95], [2.74, 1.51, 20.49], [3.41, 6.26, 20.8], [4.29, 3.63, 21.37], [1.82, 7.3, 21.31], [0.23, 1.06, 21.8], [0.89, 5.78, 22.13], [1.73, 3.19, 22.92], [2.41, 0.36, 23.17], [3.45, 5.13, 23.45], [3.95, 2.58, 24.0], [4.77, 0.02, 24.41], [2.54, 3.84, 24.64], [0.88, 4.83, 24.86], [1.49, 2.32, 25.68], [3.04, 5.75, 25.85], [3.1, 4.45, 44.42], [1.33, 0.75, 44.35], [2.22, 1.03, 42.89], [2.3, 4.7, 42.91], [2.81, 6.53, 42.78], [1.72, 2.87, 42.79], [0.69, 5.16, 42.07], [3.83, 1.5, 42.07], [1.32, 0.7, 41.28], [3.2, 4.37, 41.3], [4.72, 4.92, 40.37], [4.67, 1.26, 40.37], [0.37, 3.08, 40.35], [4.14, 6.74, 40.35], [3.12, 1.77, 39.46], [1.39, 5.44, 39.46], [3.81, 4.64, 38.73], [0.7, 0.96, 38.73], [2.26, 1.5, 37.8], [2.25, 5.16, 37.8], [2.82, 6.99, 37.8], [1.67, 3.33, 37.81], [0.7, 5.69, 36.87], [3.81, 2.04, 36.87], [1.37, 1.26, 36.16], [3.14, 4.89, 36.15], [4.7, 5.44, 35.23], [4.69, 1.78, 35.22], [0.38, 3.61, 35.22], [4.11, 7.27, 35.23], [3.14, 2.3, 34.29], [1.37, 5.98, 34.3], [3.81, 5.19, 33.58], [0.7, 1.51, 33.57], [2.26, 2.05, 32.65], [2.25, 5.71, 32.64], [2.82, 0.22, 32.64], [1.67, 3.88, 32.65], [0.7, 6.22, 31.71], [3.8, 2.57, 31.69], [1.37, 1.78, 30.99], [3.15, 5.42, 31.01], [4.69, 5.95, 30.07], [4.7, 2.29, 30.07], [0.36, 4.11, 30.05], [4.13, 0.47, 30.06], [3.16, 2.8, 29.09], [1.39, 6.47, 29.19], [3.78, 5.69, 28.43], [0.69, 1.98, 28.39], [2.23, 2.51, 27.5], [2.21, 6.18, 27.51], [2.92, 0.74, 27.36], [1.6, 4.33, 27.54], [0.75, 6.89, 26.71], [3.58, 3.3, 26.38]], "relaxed_positions_A": [[3.31, 6.94, 6.78], [0.23, 1.64, 7.78], [0.68, 5.9, 8.05], [1.84, 3.64, 8.73], [4.23, 7.31, 8.43], [2.71, 1.14, 9.1], [3.2, 5.86, 9.41], [4.19, 3.31, 9.98], [0.08, 0.35, 10.26], [0.94, 5.15, 10.95], [1.54, 2.56, 11.28], [2.45, 7.31, 11.7], [4.86, 3.66, 11.82], [3.28, 4.74, 12.3], [3.93, 2.16, 12.67], [4.81, 6.9, 13.15], [0.68, 4.08, 13.61], [1.56, 1.5, 14.1], [2.18, 6.23, 14.45], [3.05, 3.66, 14.97], [0.61, 0.0, 14.97], [3.91, 1.09, 15.48], [4.54, 5.82, 15.84], [0.54, 3.24, 16.32], [1.29, 0.42, 16.78], [2.17, 5.16, 17.26], [2.79, 2.57, 17.62], [3.66, 0.0, 18.14], [1.22, 3.66, 18.14], [4.52, 4.75, 18.65], [0.27, 2.16, 19.01], [1.15, 6.9, 19.49], [1.9, 4.08, 19.95], [2.74, 1.52, 20.49], [3.4, 6.26, 20.8], [4.29, 3.63, 21.35], [1.81, 7.31, 21.3], [0.23, 1.07, 21.79], [0.88, 5.79, 22.13], [1.72, 3.2, 22.92], [2.4, 0.37, 23.17], [3.44, 5.14, 23.43], [3.94, 2.59, 23.98], [4.76, 0.03, 24.38], [2.53, 3.85, 24.63], [0.88, 4.83, 24.84], [1.49, 2.33, 25.65], [3.03, 5.74, 25.83], [3.09, 4.46, 44.38], [1.33, 0.76, 44.31], [2.21, 1.04, 42.86], [2.29, 4.71, 42.87], [2.81, 6.54, 42.74], [1.72, 2.88, 42.75], [0.68, 5.17, 42.04], [3.82, 1.51, 42.03], [1.32, 0.71, 41.24], [3.19, 4.37, 41.26], [4.71, 4.92, 40.34], [4.67, 1.26, 40.33], [0.36, 3.08, 40.32], [4.13, 6.74, 40.32], [3.12, 1.78, 39.42], [1.38, 5.44, 39.42], [3.8, 4.65, 38.7], [0.7, 0.97, 38.69], [2.25, 1.51, 37.77], [2.25, 5.17, 37.76], [2.82, 7.0, 37.76], [1.67, 3.34, 37.77], [0.69, 5.7, 36.83], [3.81, 2.05, 36.84], [1.36, 1.26, 36.12], [3.13, 4.9, 36.12], [4.69, 5.44, 35.19], [4.69, 1.78, 35.18], [0.38, 3.61, 35.18], [4.11, 7.27, 35.19], [3.13, 2.31, 34.25], [1.37, 5.98, 34.26], [3.8, 5.2, 33.54], [0.7, 1.52, 33.54], [2.25, 2.06, 32.61], [2.25, 5.72, 32.6], [2.82, 0.23, 32.6], [1.67, 3.89, 32.62], [0.69, 6.22, 31.67], [3.79, 2.58, 31.66], [1.36, 1.79, 30.96], [3.15, 5.43, 30.98], [4.69, 5.95, 30.03], [4.69, 2.29, 30.03], [0.35, 4.11, 30.02], [4.13, 0.47, 30.02], [3.15, 2.79, 29.06], [1.39, 6.47, 29.16], [3.77, 5.69, 28.4], [0.68, 1.98, 28.36], [2.23, 2.51, 27.46], [2.2, 6.18, 27.47], [2.9, 0.74, 27.33], [1.59, 4.33, 27.53], [0.73, 6.88, 26.69], [3.57, 3.3, 26.37]], "largest_force_eV_per_A": 0.03}, "notes_on_the_results": {"warnings": ["The joined cell has rearranged, moving an atom of F in BaSnF₆ by 1.7 Å, and another search could end elsewhere.", "The calculated cell of GaF₃ differs in shape from its measured one by over 5%, so the fit and the strains may not be the real crystal's."]}, "run_times": ["structure search with the learned potential PET-MAD and D3 (104 atoms): 341 s on 16 vCPUs (AMD EPYC).", "r²SCAN+rVV10 potentials and edges of a bulk crystal in our DFT code, 2 runs (8 atoms): 6 to 7 s each on 16 vCPUs (AMD EPYC).", "HSE06 band edges of a bulk crystal in our DFT code, 2 runs (8 atoms): 8 to 15 s each on 16 vCPUs (AMD EPYC, Intel Xeon).", "r²SCAN+rVV10 relaxation of a slab in our DFT code, 3 runs (48 to 104 atoms): 30 to 162 s each on 16 vCPUs (AMD EPYC).", "r²SCAN+rVV10 single point of a slab in our DFT code, 3 runs (48 to 104 atoms): 18 to 81 s each on 16 vCPUs (AMD EPYC, Intel Xeon)."]}